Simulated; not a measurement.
{"formula": "Ta2NbMn3", "space_group": "P4/mmm", "property": "optical response and colour of a metal", "method": {"name": "r²SCAN", "program": "dft", "known_error": "In our tests on 21 metals, its reflectance near 633 nm missed the measured one by 4 percentage points in the median, but by 19 to 28 in copper, TiN and AuAl₂, and in an earlier test by 38 in VN."}, "notes": ["The spectrum is that of independent particles, without local fields or spin–orbit coupling. The free electrons' damping isn't calculated, but taken as 0.1 eV. The transitions between bands are smeared by 0.1 eV, and their lifetimes, which would smooth peaks and dips, are left out.", "A reflectance is a flat surface's at normal incidence, and the colour is that of its mirror reflection in daylight. They and ε are means over polarisations. The film is free-standing and has that mean ε, and the sunlight is AM1.5G. The sphere is far smaller than the wavelength, and a value for a range is a mean over photon energy.", "The lowest plasmon is taken as the first energy at which ε₁ rises through zero with an ε₂ under 2, or under 5 if that zero is sharp. The strongest peak of energy loss can lie far higher. Over 8 eV ε₁ often grazes zero, so the plasmon can be many eV wide, and another zero could have counted. Its energy hasn't been tested against measurement."], "values": {"unscreened_plasma_energy_of_free_electrons_eV": 4.69, "least_unscreened_plasma_energy_over_polarisations_eV": 4.58, "polarisation_of_plasmon_and_onset": "none, as they are those of the mean ε", "lowest_plasmon_eV": 22.23, "interband_onset_eV": null, "reflectance_percent": {"450 nm": 62, "550 nm": 62, "633 nm": 59, "650 nm": 59}, "permittivity_at_633_nm": {"ε1": 22, "ε2": 38}, "interband_ε2": {"0.5 eV": 2.1, "0.75 eV": 1.8, "1 eV": 7.5, "1.25 eV": 21, "1.5 eV": 30, "2 eV": 38, "3 eV": 28, "5 eV": 16}, "colour_CIELAB": {"L*": 82, "a*": -1, "b*": 0, "C*": 1}, "sunlight_absorbed_by_an_opaque_piece_percent": 43, "daylight_through_a_10_nm_film_percent": 9, "width_of_hyperbolic_range_eV": 0.0, "absorption_of_a_small_sphere_in_water_um2_per_um3": {"400 to 700 nm": 6.8, "700 to 1350 nm": 2.0}, "mean_interband_ε2_from_800_to_2500_nm": 12}, "structure": {"cell": {"a": 3.046, "c": 9.148}, "sites": [["Ta", "2g", 0, 0, 0.3335], ["Nb", "1a", 0, 0, 0], ["Mn", "1d", 0.5, 0.5, 0.5], ["Mn", "2h", 0.5, 0.5, 0.1671]], "relaxed_in": "r²SCAN", "starting_structure": "a calculated one from the Alexandria database"}, "ground_state": {"method": "r²SCAN", "program": "dft", "energy_above_hull_meV_per_atom": 17, "magnetic_order": "none"}, "notes_on_the_results": {"notes": ["The free electrons' plasma energy is 4.69 eV (4.7 across c and 4.6 along c). The mean ε₁ first rises through zero at 0.76 eV, but with an ε₂ of 6.7 that is too damped to count as a plasmon. The lowest zero that is sharp, or has little loss, is the plasmon at 22.23 eV.", "Up to 8 eV, the mean ε₂ of the transitions between bands has a local peak of 42 at 2.2 eV. It is already over 1 at 0.3 eV, the lowest energy that is looked at, so no onset is given. A clear window, in which it stays under 1 just above the plasmon, is looked for only where the plasmon lies under 5 eV.", "Between 0.5 and 5 eV, a small sphere of it in water absorbs with its most prominent peak at 0.74 eV, where its cross-section for each volume is 11 μm² per μm³ and ε is −2.4 + 6.8i. By 5 eV that cross-section has risen further, to 32. The sphere's plasmon needs ε₁ near −3.5 and a small ε₂."]}, "run_times": {"this_property": ["r²SCAN single point with independent-particle optics (6 atoms, 726 k-points, 363-point k-mesh for the optics, 101 bands, k·p interpolation between the k-points): 71 s on 4 vCPUs (AMD EPYC)."]}}